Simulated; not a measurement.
{"formula": "RhAg8", "space_group": "I4/mmm", "property": "Bader charges", "method": {"name": "r²SCAN, with Bader's analysis of the density", "program": "our DFT code", "known_error": "In our tests on over 100 crystals, our DFT code's and VASP's mean charges of an element differed by 0.01 e in the median, and by about 0.3 e at most, in perchlorates, where our DFT code's match a calculation with all the electrons."}, "notes": ["A Bader charge is not an oxidation state: in a salt it's usually smaller, and in an alloy it also counts how the atoms share the space.", "Our own script averages the atoms' charges, and gives any maximum of the density on a bond between two like atoms of a non-metal or metalloid to those atoms.", "Electrons between the atoms, as in an electride, count as an atom's unless the density has a maximum there."], "values": {"mean_charges_e": {"Rh": -0.24, "Ag": 0.03}, "mean_basin_volumes_Å3": {"Rh": 17.6, "Ag": 16.7}}, "structure": {"cell": {"a": 8.584, "c": 4.109}, "sites": [["Rh", "2a", 0, 0, 0], ["Ag", "8h", 0.3358, 0.3358, 0], ["Ag", "8i", 0.3305, 0, 0]], "relaxed_in": "r²SCAN", "starting_structure": "a calculated one from the Alexandria database"}, "ground_state": {"method": "r²SCAN", "program": "our DFT code", "energy_above_hull_meV_per_atom": 76, "magnetic_order": "none"}, "run_times": {"this_property": ["Our DFT code, r²SCAN single point with Bader charges (9 atoms, 648 k-points): 38 s on 4 vCPUs (Intel Xeon)."]}}